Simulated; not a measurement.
{"material": "amorphous Ba₀.₆Ti₀.₄O₁.₄ on 4H-SiC", "family": "amorphous insulators on GaN and silicon carbide", "design": {"channel": "4H-SiC", "host": "Ba", "guest": "Ti", "share": 0.4, "nitrogen": 0}, "what": "one periodic stack of amorphous Ba₀.₆Ti₀.₄O₁.₄ and 4H-SiC(0001), with two interfaces", "formula": "Ba22Ti15C120H24O64Si120", "method": "Quenched from the melt with the learned potential PET-MAD, and partly relaxed in r²SCAN with the channel's inner planes held. The barriers use this stack's line-up, HSE06 edges for the channel, and dielectric-dependent PBE0 edges for the vibrating glass. The channel is two mirrored halves, whose backs are capped with hydrogen and face each other across a gap.", "check_against_measurements": {"summary": "Barriers for holes were compared with 18 photoemission values from three groups, mostly of simple oxides on GaN. A change of insulator within one group's values was 0.63 eV off, against 1.03 eV for predicting no change, but among the metal oxides alone it was hardly better than predicting no change. Barriers for electrons failed the same check (1.6 eV off, no better than no change), and oxynitrides, the interface's own dipole and the other properties are unchecked.", "properties": {"barrier for holes": {"bar": "missed, with an error in a change of 0.63 eV, where 0.5 was allowed and predicting no change gives 1.03", "least_change_taken_as_resolved": "0.65 eV"}}, "failed": {"barrier for electrons": "an error in a change of 1.63 eV, against a bar of 0.50 and 1.60 for predicting no change"}}, "known_limit": "Against 12 measured cases on GaN and SiC, ten of this method's conduction edges were within about 0.8 eV, as often high as low. MgO's was about 3 eV too low, and that of an oxide of Al and Ti 1.5 eV too high. So a change in the barrier for electrons between insulators was no better than predicting none.", "caveats": ["By our own rule, a cell is partly crystallised if its cations' strongest Bragg peak is over half a perfect crystal's. Glassy ones have 0.15 to 0.4 of it, and some lie between.", "The hybrid's gaps of these glasses can miss those of real films by about 2 eV either way. Silica's is 9.9 eV against a measured 8.9 (Afanas'ev and Stesmans, 2000), and MgO's barriers on GaN are 2.3 eV for holes and 0.1 for electrons, against a measured 1.2 and 2.8 (Supardan and colleagues, 2019)."], "quench_ps": 13.8, "partly_crystallised": false, "strongest_bragg_peak_of_the_cations": 0.229, "barriers_ev": {"electrons": 0.204, "holes": 2.278}, "r2scan_gap_at_one_k_point_ev": 1.993, "largest_force_left_ev_angstrom": 0.357, "structure_from_learned_potential": {"lattice_angstrom": [[9.228, 5.328, 0.0], [-9.228, 5.328, 0.0], [0.0, 0.0, 47.58]], "sites_fractional": [["Si", 0.0016, 0.5068, 0.5756], ["Si", 0.1657, 0.839, 0.5759], ["Si", 0.0008, 0.0032, 0.5763], ["Si", 0.1684, 0.3355, 0.5755], ["Si", 0.3378, 0.6686, 0.5772], ["Si", 0.3381, 0.1697, 0.5771], ["Si", 0.5023, 0.5038, 0.5761], ["Si", 0.666, 0.8372, 0.5759], ["Si", 0.5007, 0.002, 0.577], ["Si", 0.6638, 0.332, 0.5766], ["Si", 0.8367, 0.68, 0.5758], ["Si", 0.8299, 0.1669, 0.5752], ["C", 0.17, 0.6701, 0.5635], ["C", 0.3364, 0.0036, 0.5631], ["C", 0.1694, 0.1691, 0.5636], ["C", 0.3342, 0.5014, 0.5629], ["C", 0.5002, 0.8362, 0.5629], ["C", 0.5013, 0.3369, 0.5629], ["C", 0.6665, 0.6712, 0.5626], ["C", 0.8333, 0.0024, 0.5628], ["C", 0.6656, 0.1675, 0.5624], ["C", 0.8326, 0.5052, 0.5643], ["C", 0.0013, 0.8396, 0.5615], ["C", 0.9994, 0.3359, 0.5633], ["Si", 0.1675, 0.6673, 0.5235], ["Si", 0.3342, 0.0008, 0.5235], ["Si", 0.1674, 0.1667, 0.5235], ["Si", 0.3335, 0.5002, 0.5232], ["Si", 0.4997, 0.8339, 0.5233], ["Si", 0.5001, 0.3338, 0.5233], ["Si", 0.6666, 0.6675, 0.5231], ["Si", 0.8331, 1.0, 0.5231], ["Si", 0.666, 0.1664, 0.523], ["Si", 0.833, 0.501, 0.5237], ["Si", 0.0001, 0.8345, 0.5227], ["Si", 0.9998, 0.3337, 0.5231], ["C", 0.1667, 0.5, 0.5099], ["C", 0.3333, 0.8333, 0.5099], ["C", 0.1667, 1.0, 0.5099], ["C", 0.3333, 0.3333, 0.5099], ["C", 0.5, 0.6667, 0.5099], ["C", 0.5, 0.1667, 0.5099], ["C", 0.6667, 0.5, 0.5099], ["C", 0.8333, 0.8333, 0.5099], ["C", 0.6667, 1.0, 0.5099], ["C", 0.8333, 0.3333, 0.5099], ["C", 0.0, 0.6667, 0.5099], ["C", 0.0, 0.1667, 0.5099], ["Si", 0.1667, 0.5, 0.4701], ["Si", 0.3333, 0.8333, 0.4701], ["Si", 0.1667, 1.0, 0.4701], ["Si", 0.3333, 0.3333, 0.4701], ["Si", 0.5, 0.6667, 0.4701], ["Si", 0.5, 0.1667, 0.4701], ["Si", 0.6667, 0.5, 0.4701], ["Si", 0.8333, 0.8333, 0.4701], ["Si", 0.6667, 1.0, 0.4701], ["Si", 0.8333, 0.3333, 0.4701], ["Si", 0.0, 0.6667, 0.4701], ["Si", 0.0, 0.1667, 0.4701], ["C", 0.1667, 0.6667, 0.4569], ["C", 0.3333, 0.0, 0.4569], ["C", 0.1667, 0.1667, 0.4569], ["C", 0.3333, 0.5, 0.4569], ["C", 0.5, 0.8333, 0.4569], ["C", 0.5, 0.3333, 0.4569], ["C", 0.6667, 0.6667, 0.4569], ["C", 0.8333, 0.0, 0.4569], ["C", 0.6667, 0.1667, 0.4569], ["C", 0.8333, 0.5, 0.4569], ["C", 0.0, 0.8333, 0.4569], ["C", 0.0, 0.3333, 0.4569], ["Si", 0.1667, 0.6667, 0.4172], ["Si", 0.3333, 0.0, 0.4172], ["Si", 0.1667, 0.1667, 0.4172], ["Si", 0.3333, 0.5, 0.4172], ["Si", 0.5, 0.8333, 0.4172], ["Si", 0.5, 0.3333, 0.4172], ["Si", 0.6667, 0.6667, 0.4172], ["Si", 0.8333, 0.0, 0.4172], ["Si", 0.6667, 0.1667, 0.4172], ["Si", 0.8333, 0.5, 0.4172], ["Si", 0.0, 0.8333, 0.4172], ["Si", 0.0, 0.3333, 0.4172], ["C", 1.0, 0.5, 0.4041], ["C", 0.1667, 0.8333, 0.4041], ["C", 0.0, 0.0, 0.4041], ["C", 0.1667, 0.3333, 0.4041], ["C", 0.3333, 0.6667, 0.4041], ["C", 0.3333, 0.1667, 0.4041], ["C", 0.5, 0.5, 0.4041], ["C", 0.6667, 0.8333, 0.4041], ["C", 0.5, 1.0, 0.4041], ["C", 0.6667, 0.3333, 0.4041], ["C", 0.8333, 0.6667, 0.4041], ["C", 0.8333, 0.1667, 0.4041], ["Si", 1.0, 0.5, 0.3643], ["Si", 0.1667, 0.8333, 0.3643], ["Si", 0.0, 0.0, 0.3643], ["Si", 0.1667, 0.3333, 0.3643], ["Si", 0.3333, 0.6667, 0.3643], ["Si", 0.3333, 0.1667, 0.3643], ["Si", 0.5, 0.5, 0.3643], ["Si", 0.6667, 0.8333, 0.3643], ["Si", 0.5, 1.0, 0.3643], ["Si", 0.6667, 0.3333, 0.3643], ["Si", 0.8333, 0.6667, 0.3643], ["Si", 0.8333, 0.1667, 0.3643], ["C", 0.1667, 0.6667, 0.351], ["C", 0.3333, 0.0, 0.351], ["C", 0.1667, 0.1667, 0.351], ["C", 0.3333, 0.5, 0.351], ["C", 0.5, 0.8333, 0.351], ["C", 0.5, 0.3333, 0.351], ["C", 0.6667, 0.6667, 0.351], ["C", 0.8333, 0.0, 0.351], ["C", 0.6667, 0.1667, 0.351], ["C", 0.8333, 0.5, 0.351], ["C", 0.0, 0.8333, 0.351], ["C", 0.0, 0.3333, 0.351], ["H", 0.1667, 0.6667, 0.3285], ["H", 0.3333, 0.0, 0.3285], ["H", 0.1667, 0.1667, 0.3285], ["H", 0.3333, 0.5, 0.3285], ["H", 0.5, 0.8333, 0.3285], ["H", 0.5, 0.3333, 0.3285], ["H", 0.6667, 0.6667, 0.3285], ["H", 0.8333, 0.0, 0.3285], ["H", 0.6667, 0.1667, 0.3285], ["H", 0.8333, 0.5, 0.3285], ["H", 0.0, 0.8333, 0.3285], ["H", 0.0, 0.3333, 0.3285], ["Si", 0.0029, 0.5059, 0.0005], ["Si", 0.167, 0.8342, 0.9991], ["Si", 0.9965, 0.9969, 0.9996], ["Si", 0.1658, 0.3287, 0.9995], ["Si", 0.3306, 0.6658, 0.9989], ["Si", 0.3296, 0.1656, 0.9988], ["Si", 0.494, 0.4981, 0.0001], ["Si", 0.6635, 0.831, 0.9996], ["Si", 0.5044, 0.0046, 0.9991], ["Si", 0.6628, 0.3347, 0.0019], ["Si", 0.8244, 0.6658, 0.9998], ["Si", 0.8343, 0.1724, 0.0016], ["C", 0.1668, 0.6687, 0.0133], ["C", 0.3346, 0.0019, 0.0122], ["C", 0.1632, 0.1624, 0.0132], ["C", 0.3295, 0.4983, 0.0129], ["C", 0.4986, 0.8341, 0.0123], ["C", 0.4955, 0.3325, 0.0129], ["C", 0.6603, 0.6648, 0.0139], ["C", 0.8314, 0.001, 0.0121], ["C", 0.6671, 0.1698, 0.014], ["C", 0.8326, 0.5016, 0.013], ["C", 0.9966, 0.8313, 0.0124], ["C", 0.0026, 0.3373, 0.0131], ["Si", 0.1668, 0.6671, 0.0528], ["Si", 0.3335, 0.0003, 0.0523], ["Si", 0.1661, 0.1656, 0.0528], ["Si", 0.3327, 0.4999, 0.0526], ["Si", 0.4995, 0.8332, 0.0524], ["Si", 0.4987, 0.333, 0.0529], ["Si", 0.6652, 0.6663, 0.0531], ["Si", 0.833, 0.9999, 0.0527], ["Si", 0.6664, 0.1669, 0.0534], ["Si", 0.8336, 0.5007, 0.053], ["Si", 0.9996, 0.8331, 0.0525], ["Si", 0.001, 0.3345, 0.053], ["C", 0.1667, 0.5, 0.066], ["C", 0.3333, 0.8333, 0.066], ["C", 0.1667, 1.0, 0.066], ["C", 0.3333, 0.3333, 0.066], ["C", 0.5, 0.6667, 0.066], ["C", 0.5, 0.1667, 0.066], ["C", 0.6667, 0.5, 0.066], ["C", 0.8333, 0.8333, 0.066], ["C", 0.6667, 1.0, 0.066], ["C", 0.8333, 0.3333, 0.066], ["C", 0.0, 0.6667, 0.066], ["C", 0.0, 0.1667, 0.066], ["Si", 0.1667, 0.5, 0.1058], ["Si", 0.3333, 0.8333, 0.1058], ["Si", 0.1667, 1.0, 0.1058], ["Si", 0.3333, 0.3333, 0.1058], ["Si", 0.5, 0.6667, 0.1058], ["Si", 0.5, 0.1667, 0.1058], ["Si", 0.6667, 0.5, 0.1058], ["Si", 0.8333, 0.8333, 0.1058], ["Si", 0.6667, 1.0, 0.1058], ["Si", 0.8333, 0.3333, 0.1058], ["Si", 0.0, 0.6667, 0.1058], ["Si", 0.0, 0.1667, 0.1058], ["C", 0.1667, 0.6667, 0.1191], ["C", 0.3333, 0.0, 0.1191], ["C", 0.1667, 0.1667, 0.1191], ["C", 0.3333, 0.5, 0.1191], ["C", 0.5, 0.8333, 0.1191], ["C", 0.5, 0.3333, 0.1191], ["C", 0.6667, 0.6667, 0.1191], ["C", 0.8333, 0.0, 0.1191], ["C", 0.6667, 0.1667, 0.1191], ["C", 0.8333, 0.5, 0.1191], ["C", 0.0, 0.8333, 0.1191], ["C", 0.0, 0.3333, 0.1191], ["Si", 0.1667, 0.6667, 0.1588], ["Si", 0.3333, 0.0, 0.1588], ["Si", 0.1667, 0.1667, 0.1588], ["Si", 0.3333, 0.5, 0.1588], ["Si", 0.5, 0.8333, 0.1588], ["Si", 0.5, 0.3333, 0.1588], ["Si", 0.6667, 0.6667, 0.1588], ["Si", 0.8333, 0.0, 0.1588], ["Si", 0.6667, 0.1667, 0.1588], ["Si", 0.8333, 0.5, 0.1588], ["Si", 0.0, 0.8333, 0.1588], ["Si", 0.0, 0.3333, 0.1588], ["C", 1.0, 0.5, 0.1719], ["C", 0.1667, 0.8333, 0.1719], ["C", 0.0, 0.0, 0.1719], ["C", 0.1667, 0.3333, 0.1719], ["C", 0.3333, 0.6667, 0.1719], ["C", 0.3333, 0.1667, 0.1719], ["C", 0.5, 0.5, 0.1719], ["C", 0.6667, 0.8333, 0.1719], ["C", 0.5, 1.0, 0.1719], ["C", 0.6667, 0.3333, 0.1719], ["C", 0.8333, 0.6667, 0.1719], ["C", 0.8333, 0.1667, 0.1719], ["Si", 1.0, 0.5, 0.2117], ["Si", 0.1667, 0.8333, 0.2117], ["Si", 0.0, 0.0, 0.2117], ["Si", 0.1667, 0.3333, 0.2117], ["Si", 0.3333, 0.6667, 0.2117], ["Si", 0.3333, 0.1667, 0.2117], ["Si", 0.5, 0.5, 0.2117], ["Si", 0.6667, 0.8333, 0.2117], ["Si", 0.5, 1.0, 0.2117], ["Si", 0.6667, 0.3333, 0.2117], ["Si", 0.8333, 0.6667, 0.2117], ["Si", 0.8333, 0.1667, 0.2117], ["C", 0.1667, 0.6667, 0.2249], ["C", 0.3333, 0.0, 0.2249], ["C", 0.1667, 0.1667, 0.2249], ["C", 0.3333, 0.5, 0.2249], ["C", 0.5, 0.8333, 0.2249], ["C", 0.5, 0.3333, 0.2249], ["C", 0.6667, 0.6667, 0.2249], ["C", 0.8333, 0.0, 0.2249], ["C", 0.6667, 0.1667, 0.2249], ["C", 0.8333, 0.5, 0.2249], ["C", 0.0, 0.8333, 0.2249], ["C", 0.0, 0.3333, 0.2249], ["H", 0.1667, 0.6667, 0.2474], ["H", 0.3333, 0.0, 0.2474], ["H", 0.1667, 0.1667, 0.2474], ["H", 0.3333, 0.5, 0.2474], ["H", 0.5, 0.8333, 0.2474], ["H", 0.5, 0.3333, 0.2474], ["H", 0.6667, 0.6667, 0.2474], ["H", 0.8333, 0.0, 0.2474], ["H", 0.6667, 0.1667, 0.2474], ["H", 0.8333, 0.5, 0.2474], ["H", 0.0, 0.8333, 0.2474], ["H", 0.0, 0.3333, 0.2474], ["O", 0.6484, 0.1431, 0.6598], ["O", 0.9363, 0.7629, 0.8726], ["Ba", 0.6829, 0.2852, 0.7691], ["Ba", 0.1884, 0.1773, 0.6509], ["O", 0.4338, 0.3356, 0.8644], ["Ba", 0.4538, 0.7882, 0.7616], ["O", 0.1636, 0.3077, 0.9656], ["O", 0.9649, 0.5554, 0.7619], ["O", 0.2346, 0.4024, 0.7783], ["O", 0.5701, 0.7248, 0.8148], ["O", 0.2504, 0.793, 0.8081], ["Ti", 0.4254, 0.7001, 0.6938], ["O", 0.5801, 0.7741, 0.715], ["O", 0.8284, 0.1703, 0.6104], ["Ti", 0.4891, 0.1758, 0.6399], ["O", 0.6649, 0.3372, 0.9666], ["O", 0.5131, 0.0074, 0.6119], ["O", 0.3419, 0.0435, 0.6616], ["O", 0.6643, 0.8438, 0.6109], ["O", 0.0972, 0.8889, 0.7699], ["Ti", 0.4448, 0.1916, 0.8474], ["Ba", 0.2039, 0.4706, 0.9262], ["O", 0.5193, 0.7013, 0.9174], ["Ba", 0.9787, 0.137, 0.7745], ["Ba", 0.5002, 0.2763, 0.9199], ["O", 0.4134, 0.0172, 0.7703], ["O", 0.7817, 0.6565, 0.7891], ["O", 0.995, 0.5044, 0.9646], ["Ba", 0.6542, 0.7091, 0.8711], ["O", 0.1894, 0.0234, 0.9161], ["Ba", 0.8237, 0.4805, 0.868], ["O", 0.3213, 0.1719, 0.9642], ["O", 0.5077, 0.5191, 0.6105], ["O", 0.5272, 0.0218, 0.9652], ["O", 0.8425, 0.7111, 0.6094], ["Ba", 0.2956, 0.0202, 0.7172], ["Ba", 0.6102, 0.5123, 0.705], ["O", 0.0012, 0.5004, 0.6109], ["O", 0.3011, 0.758, 0.7056], ["O", 0.7757, 0.9773, 0.8756], ["Ti", 0.9956, 0.3352, 0.6253], ["O", 0.3916, 0.5553, 0.6656], ["Ba", 0.0836, 0.5006, 0.8076], ["Ba", 0.194, 0.8179, 0.8607], ["O", 0.9929, 0.0062, 0.6106], ["O", 0.0157, 0.3567, 0.6608], ["Ba", 0.2411, 0.7741, 0.6465], ["Ti", 0.8258, 0.3483, 0.9513], ["Ba", 0.3659, 0.864, 0.9327], ["Ti", 0.7477, 0.8099, 0.7979], ["Ti", 0.1453, 0.1229, 0.9417], ["O", 0.7994, 0.3263, 0.915], ["Ti", 0.8602, 0.8603, 0.6369], ["Ba", 0.9742, 0.7457, 0.9286], ["Ba", 0.7691, 0.0233, 0.9259], ["O", 0.1719, 0.2014, 0.7292], ["Ti", 0.93, 0.7044, 0.7619], ["O", 0.814, 0.0019, 0.6542], ["Ba", 0.7906, 0.5126, 0.6437], ["O", 0.8804, 0.9585, 0.818], ["O", 0.0715, 0.1928, 0.9155], ["O", 0.4732, 0.3931, 0.7536], ["O", 0.8647, 0.7212, 0.7292], ["O", 0.4765, 0.0853, 0.8729], ["O", 0.5603, 0.1974, 0.7188], ["O", 0.156, 0.3331, 0.6104], ["O", 0.6512, 0.3134, 0.6104], ["O", 0.6678, 0.8208, 0.9651], ["Ba", 0.8469, 0.9478, 0.7068], ["O", 0.6849, 0.6971, 0.6546], ["O", 0.7964, 0.6603, 0.9661], ["O", 0.1537, 0.8423, 0.6089], ["O", 0.5976, 0.2833, 0.8239], ["O", 0.8633, 0.2529, 0.8017], ["O", 0.9936, 0.9929, 0.9641], ["O", 0.3305, 0.5274, 0.7215], ["O", 0.3522, 0.1756, 0.6112], ["O", 0.4873, 0.4941, 0.9648], ["Ti", 0.6123, 0.6453, 0.9428], ["O", 0.0709, 0.5557, 0.8608], ["Ba", 0.6896, 0.0626, 0.8353], ["Ti", 0.2596, 0.9497, 0.7929], ["O", 0.5153, 0.8308, 0.6586], ["O", 0.9832, 0.8872, 0.6637], ["O", 0.2767, 0.068, 0.8247], ["Ti", 0.5107, 0.6523, 0.6361], ["Ba", 0.0351, 0.0449, 0.8665], ["Ba", 0.0511, 0.4745, 0.714], ["O", 0.8274, 0.1981, 0.72], ["O", 0.8055, 0.425, 0.6949], ["O", 0.6812, 0.5733, 0.9154], ["O", 0.3586, 0.6682, 0.6112], ["Ba", 0.4768, 0.45, 0.806], ["O", 0.7297, 0.9004, 0.7678], ["O", 0.839, 0.198, 0.9668], ["O", 0.321, 0.6594, 0.965], ["Ti", 0.3003, 0.3755, 0.7441], ["Ti", 0.7091, 0.2307, 0.6973], ["Ti", 0.6545, 0.9952, 0.6393], ["O", 0.525, 0.3274, 0.6605], ["O", 0.1696, 0.8309, 0.9653]]}, "structure_after_r2scan": {"lattice_angstrom": [[9.228, 5.328, 0.0], [-9.228, 5.328, 0.0], [0.0, 0.0, 47.58]], "sites_fractional": [["Si", 0.0021, 0.5037, 0.576], ["Si", 0.1663, 0.8369, 0.5762], ["Si", 0.0, 0.9991, 0.576], ["Si", 0.1695, 0.3322, 0.5751], ["Si", 0.3379, 0.6667, 0.5768], ["Si", 0.3388, 0.167, 0.577], ["Si", 0.5017, 0.5003, 0.5755], ["Si", 0.6657, 0.8335, 0.5753], ["Si", 0.5015, 0.9999, 0.5766], ["Si", 0.665, 0.3302, 0.5767], ["Si", 0.836, 0.6748, 0.5754], ["Si", 0.8299, 0.1635, 0.5746], ["C", 0.1697, 0.6679, 0.5638], ["C", 0.3364, 0.0011, 0.5631], ["C", 0.1694, 0.1657, 0.5636], ["C", 0.334, 0.4993, 0.5628], ["C", 0.5003, 0.8339, 0.5628], ["C", 0.5017, 0.3343, 0.5629], ["C", 0.6665, 0.6679, 0.5623], ["C", 0.8332, 0.9995, 0.5625], ["C", 0.6664, 0.1661, 0.5624], ["C", 0.8336, 0.5021, 0.5643], ["C", 0.0013, 0.836, 0.5616], ["C", 0.0001, 0.3334, 0.5633], ["Si", 0.1675, 0.6669, 0.5236], ["Si", 0.3341, 0.0003, 0.5235], ["Si", 0.1675, 0.166, 0.5234], ["Si", 0.3335, 0.4999, 0.5231], ["Si", 0.4997, 0.8335, 0.5232], ["Si", 0.5002, 0.3333, 0.5233], ["Si", 0.6665, 0.667, 0.5229], ["Si", 0.833, 0.9994, 0.5229], ["Si", 0.666, 0.1662, 0.523], ["Si", 0.8332, 0.5005, 0.5236], ["Si", 0.0002, 0.8341, 0.5228], ["Si", 0.9998, 0.3334, 0.5231], ["C", 0.1667, 0.5, 0.5099], ["C", 0.3333, 0.8333, 0.5099], ["C", 0.1667, 1.0, 0.5099], ["C", 0.3333, 0.3333, 0.5099], ["C", 0.5, 0.6667, 0.5099], ["C", 0.5, 0.1667, 0.5099], ["C", 0.6667, 0.5, 0.5099], ["C", 0.8333, 0.8333, 0.5099], ["C", 0.6667, 1.0, 0.5099], ["C", 0.8333, 0.3333, 0.5099], ["C", 0.0, 0.6667, 0.5099], ["C", 0.0, 0.1667, 0.5099], ["Si", 0.1667, 0.5, 0.4701], ["Si", 0.3333, 0.8333, 0.4701], ["Si", 0.1667, 1.0, 0.4701], ["Si", 0.3333, 0.3333, 0.4701], ["Si", 0.5, 0.6667, 0.4701], ["Si", 0.5, 0.1667, 0.4701], ["Si", 0.6667, 0.5, 0.4701], ["Si", 0.8333, 0.8333, 0.4701], ["Si", 0.6667, 1.0, 0.4701], ["Si", 0.8333, 0.3333, 0.4701], ["Si", 0.0, 0.6667, 0.4701], ["Si", 0.0, 0.1667, 0.4701], ["C", 0.1667, 0.6667, 0.4569], ["C", 0.3333, 0.0, 0.4569], ["C", 0.1667, 0.1667, 0.4569], ["C", 0.3333, 0.5, 0.4569], ["C", 0.5, 0.8333, 0.4569], ["C", 0.5, 0.3333, 0.4569], ["C", 0.6667, 0.6667, 0.4569], ["C", 0.8333, 0.0, 0.4569], ["C", 0.6667, 0.1667, 0.4569], ["C", 0.8333, 0.5, 0.4569], ["C", 0.0, 0.8333, 0.4569], ["C", 0.0, 0.3333, 0.4569], ["Si", 0.1667, 0.6667, 0.4172], ["Si", 0.3333, 0.0, 0.4172], ["Si", 0.1667, 0.1667, 0.4172], ["Si", 0.3333, 0.5, 0.4172], ["Si", 0.5, 0.8333, 0.4172], ["Si", 0.5, 0.3333, 0.4172], ["Si", 0.6667, 0.6667, 0.4172], ["Si", 0.8333, 0.0, 0.4172], ["Si", 0.6667, 0.1667, 0.4172], ["Si", 0.8333, 0.5, 0.4172], ["Si", 0.0, 0.8333, 0.4172], ["Si", 0.0, 0.3333, 0.4172], ["C", 1.0, 0.5, 0.4041], ["C", 0.1667, 0.8333, 0.4041], ["C", 0.0, 0.0, 0.4041], ["C", 0.1667, 0.3333, 0.4041], ["C", 0.3333, 0.6667, 0.4041], ["C", 0.3333, 0.1667, 0.4041], ["C", 0.5, 0.5, 0.4041], ["C", 0.6667, 0.8333, 0.4041], ["C", 0.5, 1.0, 0.4041], ["C", 0.6667, 0.3333, 0.4041], ["C", 0.8333, 0.6667, 0.4041], ["C", 0.8333, 0.1667, 0.4041], ["Si", 1.0, 0.5, 0.3643], ["Si", 0.1667, 0.8333, 0.3643], ["Si", 0.0, 0.0, 0.3643], ["Si", 0.1667, 0.3333, 0.3643], ["Si", 0.3333, 0.6667, 0.3643], ["Si", 0.3333, 0.1667, 0.3643], ["Si", 0.5, 0.5, 0.3643], ["Si", 0.6667, 0.8333, 0.3643], ["Si", 0.5, 1.0, 0.3643], ["Si", 0.6667, 0.3333, 0.3643], ["Si", 0.8333, 0.6667, 0.3643], ["Si", 0.8333, 0.1667, 0.3643], ["C", 0.1667, 0.6667, 0.351], ["C", 0.3333, 0.0, 0.351], ["C", 0.1667, 0.1667, 0.351], ["C", 0.3333, 0.5, 0.351], ["C", 0.5, 0.8333, 0.351], ["C", 0.5, 0.3333, 0.351], ["C", 0.6667, 0.6667, 0.351], ["C", 0.8333, 0.0, 0.351], ["C", 0.6667, 0.1667, 0.351], ["C", 0.8333, 0.5, 0.351], ["C", 0.0, 0.8333, 0.351], ["C", 0.0, 0.3333, 0.351], ["H", 0.1667, 0.6667, 0.3285], ["H", 0.3333, 0.0, 0.3285], ["H", 0.1667, 0.1667, 0.3285], ["H", 0.3333, 0.5, 0.3285], ["H", 0.5, 0.8333, 0.3285], ["H", 0.5, 0.3333, 0.3285], ["H", 0.6667, 0.6667, 0.3285], ["H", 0.8333, 0.0, 0.3285], ["H", 0.6667, 0.1667, 0.3285], ["H", 0.8333, 0.5, 0.3285], ["H", 0.0, 0.8333, 0.3285], ["H", 0.0, 0.3333, 0.3285], ["Si", 0.0027, 0.5035, 0.0007], ["Si", 0.1678, 0.8327, 0.9996], ["Si", 0.997, 0.996, 0.9996], ["Si", 0.1653, 0.3271, 0.9995], ["Si", 0.3305, 0.6645, 0.9988], ["Si", 0.3312, 0.1649, 0.9994], ["Si", 0.4947, 0.4971, 0.0001], ["Si", 0.6635, 0.8297, 0.9995], ["Si", 0.5038, 0.0036, 0.9991], ["Si", 0.6654, 0.3336, 0.0019], ["Si", 0.8261, 0.6657, 0.0003], ["Si", 0.834, 0.1685, 0.002], ["C", 0.1668, 0.6667, 0.0134], ["C", 0.3349, 0.0009, 0.0126], ["C", 0.1641, 0.1616, 0.0133], ["C", 0.33, 0.4971, 0.0127], ["C", 0.4987, 0.8331, 0.0122], ["C", 0.4977, 0.3322, 0.0128], ["C", 0.6609, 0.6639, 0.0138], ["C", 0.8315, 0.9987, 0.0124], ["C", 0.6675, 0.1681, 0.0141], ["C", 0.8334, 0.5013, 0.0132], ["C", 0.9976, 0.831, 0.0126], ["C", 0.0019, 0.335, 0.0132], ["Si", 0.1668, 0.6666, 0.0529], ["Si", 0.3336, 0.0001, 0.0524], ["Si", 0.1661, 0.1652, 0.0528], ["Si", 0.3327, 0.4997, 0.0526], ["Si", 0.4995, 0.833, 0.0522], ["Si", 0.4992, 0.3329, 0.0529], ["Si", 0.665, 0.666, 0.0531], ["Si", 0.8329, 0.9994, 0.0527], ["Si", 0.6664, 0.1665, 0.0534], ["Si", 0.8338, 0.5006, 0.053], ["Si", 0.9997, 0.833, 0.0525], ["Si", 0.001, 0.3342, 0.053], ["C", 0.1667, 0.5, 0.066], ["C", 0.3333, 0.8333, 0.066], ["C", 0.1667, 1.0, 0.066], ["C", 0.3333, 0.3333, 0.066], ["C", 0.5, 0.6667, 0.066], ["C", 0.5, 0.1667, 0.066], ["C", 0.6667, 0.5, 0.066], ["C", 0.8333, 0.8333, 0.066], ["C", 0.6667, 1.0, 0.066], ["C", 0.8333, 0.3333, 0.066], ["C", 0.0, 0.6667, 0.066], ["C", 0.0, 0.1667, 0.066], ["Si", 0.1667, 0.5, 0.1058], ["Si", 0.3333, 0.8333, 0.1058], ["Si", 0.1667, 1.0, 0.1058], ["Si", 0.3333, 0.3333, 0.1058], ["Si", 0.5, 0.6667, 0.1058], ["Si", 0.5, 0.1667, 0.1058], ["Si", 0.6667, 0.5, 0.1058], ["Si", 0.8333, 0.8333, 0.1058], ["Si", 0.6667, 1.0, 0.1058], ["Si", 0.8333, 0.3333, 0.1058], ["Si", 0.0, 0.6667, 0.1058], ["Si", 0.0, 0.1667, 0.1058], ["C", 0.1667, 0.6667, 0.1191], ["C", 0.3333, 0.0, 0.1191], ["C", 0.1667, 0.1667, 0.1191], ["C", 0.3333, 0.5, 0.1191], ["C", 0.5, 0.8333, 0.1191], ["C", 0.5, 0.3333, 0.1191], ["C", 0.6667, 0.6667, 0.1191], ["C", 0.8333, 0.0, 0.1191], ["C", 0.6667, 0.1667, 0.1191], ["C", 0.8333, 0.5, 0.1191], ["C", 0.0, 0.8333, 0.1191], ["C", 0.0, 0.3333, 0.1191], ["Si", 0.1667, 0.6667, 0.1588], ["Si", 0.3333, 0.0, 0.1588], ["Si", 0.1667, 0.1667, 0.1588], ["Si", 0.3333, 0.5, 0.1588], ["Si", 0.5, 0.8333, 0.1588], ["Si", 0.5, 0.3333, 0.1588], ["Si", 0.6667, 0.6667, 0.1588], ["Si", 0.8333, 0.0, 0.1588], ["Si", 0.6667, 0.1667, 0.1588], ["Si", 0.8333, 0.5, 0.1588], ["Si", 0.0, 0.8333, 0.1588], ["Si", 0.0, 0.3333, 0.1588], ["C", 1.0, 0.5, 0.1719], ["C", 0.1667, 0.8333, 0.1719], ["C", 0.0, 0.0, 0.1719], ["C", 0.1667, 0.3333, 0.1719], ["C", 0.3333, 0.6667, 0.1719], ["C", 0.3333, 0.1667, 0.1719], ["C", 0.5, 0.5, 0.1719], ["C", 0.6667, 0.8333, 0.1719], ["C", 0.5, 1.0, 0.1719], ["C", 0.6667, 0.3333, 0.1719], ["C", 0.8333, 0.6667, 0.1719], ["C", 0.8333, 0.1667, 0.1719], ["Si", 1.0, 0.5, 0.2117], ["Si", 0.1667, 0.8333, 0.2117], ["Si", 0.0, 0.0, 0.2117], ["Si", 0.1667, 0.3333, 0.2117], ["Si", 0.3333, 0.6667, 0.2117], ["Si", 0.3333, 0.1667, 0.2117], ["Si", 0.5, 0.5, 0.2117], ["Si", 0.6667, 0.8333, 0.2117], ["Si", 0.5, 1.0, 0.2117], ["Si", 0.6667, 0.3333, 0.2117], ["Si", 0.8333, 0.6667, 0.2117], ["Si", 0.8333, 0.1667, 0.2117], ["C", 0.1667, 0.6667, 0.2249], ["C", 0.3333, 0.0, 0.2249], ["C", 0.1667, 0.1667, 0.2249], ["C", 0.3333, 0.5, 0.2249], ["C", 0.5, 0.8333, 0.2249], ["C", 0.5, 0.3333, 0.2249], ["C", 0.6667, 0.6667, 0.2249], ["C", 0.8333, 0.0, 0.2249], ["C", 0.6667, 0.1667, 0.2249], ["C", 0.8333, 0.5, 0.2249], ["C", 0.0, 0.8333, 0.2249], ["C", 0.0, 0.3333, 0.2249], ["H", 0.1667, 0.6667, 0.2474], ["H", 0.3333, 0.0, 0.2474], ["H", 0.1667, 0.1667, 0.2474], ["H", 0.3333, 0.5, 0.2474], ["H", 0.5, 0.8333, 0.2474], ["H", 0.5, 0.3333, 0.2474], ["H", 0.6667, 0.6667, 0.2474], ["H", 0.8333, 0.0, 0.2474], ["H", 0.6667, 0.1667, 0.2474], ["H", 0.8333, 0.5, 0.2474], ["H", 0.0, 0.8333, 0.2474], ["H", 0.0, 0.3333, 0.2474], ["O", 0.6606, 0.1439, 0.658], ["O", 0.9723, 0.7159, 0.8744], ["Ba", 0.7185, 0.2321, 0.7668], ["Ba", 0.1818, 0.1518, 0.6496], ["O", 0.4492, 0.2683, 0.8654], ["Ba", 0.472, 0.7388, 0.7616], ["O", 0.1611, 0.3033, 0.9657], ["O", 0.9858, 0.51, 0.76], ["O", 0.2521, 0.3171, 0.7871], ["O", 0.585, 0.6557, 0.8169], ["O", 0.2833, 0.7426, 0.8057], ["Ti", 0.4565, 0.7146, 0.6899], ["O", 0.5951, 0.7413, 0.7141], ["O", 0.8296, 0.1623, 0.6101], ["Ti", 0.4953, 0.1745, 0.6394], ["O", 0.6741, 0.3362, 0.9667], ["O", 0.5169, 0.0046, 0.6115], ["O", 0.3511, 0.037, 0.6616], ["O", 0.6633, 0.8363, 0.6105], ["O", 0.1236, 0.8455, 0.7712], ["Ti", 0.47, 0.1266, 0.85], ["Ba", 0.237, 0.4718, 0.9268], ["O", 0.5376, 0.6957, 0.9162], ["Ba", 0.0174, 0.06, 0.7792], ["Ba", 0.5081, 0.271, 0.9217], ["O", 0.4427, 0.9787, 0.7699], ["O", 0.8095, 0.6041, 0.7901], ["O", 0.9942, 0.4989, 0.9646], ["Ba", 0.6967, 0.6931, 0.8714], ["O", 0.1911, 0.0031, 0.9184], ["Ba", 0.8454, 0.4369, 0.8656], ["O", 0.3273, 0.1717, 0.9647], ["O", 0.5042, 0.5117, 0.61], ["O", 0.5253, 0.0236, 0.9651], ["O", 0.8388, 0.7, 0.6092], ["Ba", 0.3255, 0.0052, 0.7181], ["Ba", 0.6253, 0.4846, 0.7093], ["O", 0.0027, 0.4938, 0.6115], ["O", 0.3225, 0.743, 0.7069], ["O", 0.8248, 0.9576, 0.878], ["Ti", 0.9997, 0.3268, 0.6247], ["O", 0.3868, 0.5558, 0.6661], ["Ba", 0.1109, 0.4452, 0.8042], ["Ba", 0.217, 0.7553, 0.8588], ["O", 0.9883, 0.9973, 0.6103], ["O", 0.0217, 0.333, 0.6602], ["Ba", 0.2384, 0.7681, 0.6465], ["Ti", 0.8304, 0.3374, 0.9513], ["Ba", 0.368, 0.8646, 0.9326], ["Ti", 0.76, 0.7458, 0.7995], ["Ti", 0.1535, 0.1147, 0.9426], ["O", 0.8, 0.3066, 0.9151], ["Ti", 0.8539, 0.8468, 0.6358], ["Ba", 0.981, 0.7245, 0.9297], ["Ba", 0.7737, 0.0134, 0.9251], ["O", 0.1869, 0.1572, 0.7319], ["Ti", 0.9552, 0.6613, 0.7621], ["O", 0.8166, 0.9931, 0.6544], ["Ba", 0.7959, 0.5099, 0.6447], ["O", 0.888, 0.8834, 0.8223], ["O", 0.1106, 0.198, 0.914], ["O", 0.4914, 0.3482, 0.7557], ["O", 0.8863, 0.6909, 0.7311], ["O", 0.4835, 0.0119, 0.876], ["O", 0.5885, 0.1901, 0.7178], ["O", 0.1592, 0.326, 0.6101], ["O", 0.6551, 0.3128, 0.6105], ["O", 0.6671, 0.8181, 0.965], ["Ba", 0.8611, 0.9251, 0.7071], ["O", 0.6776, 0.689, 0.6538], ["O", 0.7997, 0.6612, 0.9665], ["O", 0.1573, 0.8427, 0.6092], ["O", 0.6319, 0.2197, 0.8286], ["O", 0.8956, 0.1926, 0.7995], ["O", 0.9929, 0.9915, 0.9641], ["O", 0.3269, 0.4861, 0.7349], ["O", 0.355, 0.1722, 0.6113], ["O", 0.4879, 0.4923, 0.9646], ["Ti", 0.6244, 0.6414, 0.9434], ["O", 0.0871, 0.4931, 0.8566], ["Ba", 0.7274, 0.0185, 0.8342], ["Ti", 0.2902, 0.9017, 0.7927], ["O", 0.5222, 0.8357, 0.6582], ["O", 0.9757, 0.8615, 0.6624], ["O", 0.3075, 0.0115, 0.8257], ["Ti", 0.5067, 0.645, 0.6344], ["Ba", 0.0833, 0.0271, 0.8696], ["Ba", 0.0846, 0.4509, 0.7114], ["O", 0.8439, 0.1759, 0.7176], ["O", 0.8321, 0.4158, 0.6938], ["O", 0.6876, 0.5567, 0.917], ["O", 0.3584, 0.6657, 0.6111], ["Ba", 0.5017, 0.385, 0.809], ["O", 0.7488, 0.8479, 0.7707], ["O", 0.839, 0.1869, 0.967], ["O", 0.322, 0.6578, 0.965], ["Ti", 0.3122, 0.325, 0.7501], ["Ti", 0.7348, 0.2226, 0.6954], ["Ti", 0.6668, 0.9988, 0.6375], ["O", 0.5327, 0.3227, 0.6612], ["O", 0.1727, 0.8301, 0.966]]}, "definitions": "The barrier for holes is the channel's valence edge less the insulator's, and that for electrons is the insulator's conduction edge less the channel's. By our own rule, the glass's valence edge passes over one filled level for every 20 anions, which in oxides usually puts it 0.2 to 0.7 eV under the highest, and with nitrogen can put it further. Its conduction edge passes over up to as many empty levels that are spread over fewer than ten atoms.", "run_times": ["r²SCAN and HSE06 on the channel's crystal (8 atoms): 8 s on 16 vCPUs (Intel Xeon).", "melt, quench and vibrations of the glass with PET-MAD, 6 runs (96 atoms): 1,860 to 1,978 s each on 4 vCPUs (AMD EPYC).", "r²SCAN relaxation of the glass in the DFT code, 6 runs (96 atoms): 281 to 970 s each on 16 vCPUs (AMD EPYC, Intel Xeon).", "levels of the glass in the DFT code, once with HSE06 and twice with dielectric-dependent PBE0, 6 runs (96 atoms): 340 to 769 s each on 16 vCPUs (AMD EPYC, Intel Xeon).", "melt and quench of the insulator on the channel with PET-MAD, 10 runs (269 atoms): 822 to 2,001 s each on 16 vCPUs (AMD EPYC, Intel Xeon).", "r²SCAN relaxation of the stack in the DFT code, 10 runs (365 atoms): 262 to 728 s each on 16 vCPUs (AMD EPYC, Intel Xeon)."]}